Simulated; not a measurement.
{"formula": "SrNiPdO4", "space_group": "Imma", "property": "dielectric response", "method": {"name": "r²SCAN+U (U = 2.4 eV on Ni) finite displacements for the vibrations and the Born charges, by forces and Berry phases, and HSE06 perturbation theory for the electronic permittivity, at 0 K, in its magnetic order", "program": "dft", "known_error": "In our tests of this method on magnetic insulators in which HSE06 gave a value, most of them with a U, the electronic permittivity was typically 5% from the measured one (12 crystals, whose mean errors reached 10%), and the static one typically 7% (15, many measured at room temperature, whose mean errors reached 21%)."}, "notes": ["Perturbation theory here doesn't take r²SCAN with spin, so the electronic permittivity is HSE06's, on the same structure.", "The indices and the reflectance, at normal incidence, hold well below the gap and above the vibrations, and the polarisability is by Clausius and Mossotti's relation. A single permittivity is a mean over directions, and the single index and the reflectance follow from the mean electronic permittivity. The principal indices are listed lowest first, and the birefringence is their spread.", "Tensors have x along a and y in the plane of a and b, and a Born tensor is that of the atom at its site's listed position, with a row for each direction of the field. An element's sites are numbered in the structure's order.", "The listed frequencies are harmonic, at Γ and transverse, with each degenerate set given once. Stability away from Γ wasn't calculated.", "The remaining notes are on the crystal's structure and ground state.", "In our tests on oxides of divalent Mn or Ni, the gap in r²SCAN with a U was mostly too narrow, by up to 1.8 eV.", "r²SCAN+U can choose the wrong magnetic order, or give one to a crystal that really has none."], "caution": "Some of these results are doubtful; see the notes after them.", "structure": {"cell": {"a": 6.095, "b": 6.147, "c": 9.713}, "sites": [["Sr", "4e", 0, 0.25, 0.6364], ["Ni", "4c", 0.25, 0.25, 0.25], ["Pd", "4a", 0, 0, 0], ["O", "8h", 0, 0.0273, 0.208], ["O", "8i", 0.213, 0.25, 0.0241]], "relaxed_in": "r²SCAN+U (U = 2.4 eV on Ni)", "starting_structure": "a calculated one from the Alexandria database"}, "values": {"static_permittivity": 10.6, "electronic_permittivity": 5.14, "ionic_permittivity": 5.46, "refractive_index": 2.27, "principal_refractive_indices": [2.002, 2.309, 2.467], "birefringence": 0.465, "reflectance_below_the_gap": 0.15, "electronic_polarisability_Å3_per_formula_unit": 12.6, "static_permittivity_tensor": [[9.11, 0, 0], [0, 12.5, 0], [0, 0, 10.2]], "electronic_permittivity_tensor": [[4.01, 0, 0], [0, 6.09, 0], [0, 0, 5.33]], "born_charges_e": [{"site": "Sr", "mean": 2.66, "tensor": [[2.74, 0, 0], [0, 2.33, 0], [0, 0, 2.9]]}, {"site": "Ni", "mean": 2.07, "tensor": [[2.2, 0, 1.27], [0, 1.77, 0], [1.54, 0, 2.23]]}, {"site": "Pd", "mean": 2.79, "tensor": [[1.16, 0, 0], [0, 4.67, 1.43], [0, 0.84, 2.55]]}, {"site": "O1", "mean": -1.88, "tensor": [[-1.32, 0, 0], [0, -1.54, -0.33], [0, 0.1, -2.78]]}, {"site": "O2", "mean": -1.88, "tensor": [[-1.73, 0, 0.08], [0, -2.84, 0], [-0.21, 0, -1.06]]}], "infrared_active_frequencies_cm-1": [123, 129, 151, 152, 160, 197, 198, 264, 271, 323, 324, 382, 397, 434, 457, 470, 572, 583, 587, 618], "permittivity_that_each_adds": [0.49, 0.54, 0.0, 0.15, 0.02, 0.31, 0.65, 0.01, 0.58, 0.29, 0.0, 0.51, 0.0, 0.07, 0.37, 0.88, 0.05, 0.14, 0.2, 0.19], "other_optical_frequencies_cm-1": [111, 116, 154, 164, 225, 227, 264, 322, 329, 388, 426, 453, 455, 476, 505, 525, 553, 583, 646], "highest_polar_longitudinal_frequency_cm-1": 678}, "ground_state": {"method": "r²SCAN+U", "program": "dft", "energy_above_hull_meV_per_atom": 102, "magnetic_order": "ferromagnetic", "kind_of_order_is_decided_in_this_method": false}, "notes_on_the_results": {"notes": ["Of the 5.46 that the ions add to the mean permittivity, 0.88 comes from the vibration at 470 cm⁻¹ (kinetic energy 78% O and 21% Pd), 0.65 from that at 198 cm⁻¹ (58% Ni, 19% Pd and 16% O) and 0.58 from that at 271 cm⁻¹ (78% Ni). The lowest vibration that adds 0.1 or more is at 123 cm⁻¹ (60% Sr, 27% Ni and 11% O), and adds 0.49. The polar vibrations' mean frequency, weighted by what each adds and taken over inverse squares, is 214 cm⁻¹.", "The lowest optical vibration's kinetic energy is 83% Sr and 17% O, and the highest one's 100% O.", "Where the gap without exact exchange is narrow or closed, as it is here, HSE06's electronic permittivity can be far off.", "The structure's symmetry forbids piezoelectricity.", "For comparison, the crystal was relaxed again and calculated wholly in PBEsol, with a U of 6.2 eV on Ni. Its volume there is 0.8% smaller. Its gap on the k-mesh is then 0.58 eV. That gives a mean electronic permittivity of 5.91 and a static one of 10.9, with the lowest vibration at 113 cm⁻¹. That relaxation, and any run in PBEsol with phonons or Berry phases, count in this record's times, but not in its values.", "The remaining notes are on the crystal's structure and ground state.", "The magnetic order is undecided, since the lowest states are too close to rank with confidence.", "The gap depends on the order: in r²SCAN+U and on the same k-points, another state, with opposed spins and no net moment, has a gap that is 0.13 eV wider."]}, "run_times": {"this_property": ["r²SCAN+U finite-difference Γ-point phonons with their ground state (14 atoms, 5×5×5 k-mesh, spin-polarised): 4.1 min on 16 vCPUs (AMD EPYC).", "r²SCAN+U single point with Berry-phase polarisation, 16 runs (14 atoms, 6×6×6 k-mesh, spin-polarised): 15 to 65 s each on 16 vCPUs, summing to 8.8 min.", "HSE06 single point (14 atoms, 48 k-points, spin-polarised): 34 s on 16 vCPUs (AMD EPYC).", "HSE06 DFPT permittivity and Born charges with their ground state (14 atoms, 48 k-points, further k-points of its own for the field's response, spin-polarised): 2.5 min on 32 vCPUs (AMD EPYC).", "PBEsol+U single point, 3 runs (14 atoms, spin-polarised): from 9 s (48 k-points) to 24 s (6×6×6 k-mesh) on 4 vCPUs (AMD EPYC), summing to 50 s.", "PBEsol+U relaxation (14 atoms, 5×5×5 k-mesh, spin-polarised, 6 steps): 15 s on 16 vCPUs (AMD EPYC).", "PBEsol+U single point with band energies (14 atoms, 200 k-points, bands at 115 k-points, spin-polarised): 19 s on 16 vCPUs (AMD EPYC).", "PBEsol+U single point with band energies, 2 runs (14 atoms, 200 k-points, spin-polarised): 22 s (bands at 16 k-points) and 25 s (bands at 11 k-points) on 4 vCPUs (AMD EPYC).", "PBEsol+U DFPT Γ-point phonons, permittivity and Born charges with their ground state (14 atoms, 5×5×5 k-mesh, further k-points of its own for the field's response, spin-polarised): 3.5 min on 16 vCPUs (Intel Xeon).", "Together these used 6.1 vCPU-hours."]}}